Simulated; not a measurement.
{"formula": "BaSr2AlO4F", "space_group": "I4/mcm", "property": "band gap under pressure", "method": {"name": "r²SCAN, from cells of slightly less and more volume with the shape and atoms relaxed, at 0 K", "program": "dft", "known_error": "In our tests of r²SCAN on nine mostly stiff crystals without moments, the gap's dE/d ln V was on average 1.0 eV from the measured one and its dE/dP 7 meV per GPa, though a soft crystal's error per GPa can be many times that."}, "notes": ["The remaining notes are on the crystal's structure and ground state.", "The gap in r²SCAN is typically 20 to 30% too narrow, by our tests."], "caution": "Some of these results are doubtful; see the notes after them.", "values": {"gap_slope_with_pressure_meV_per_GPa": null, "gap_slope_with_log_volume_eV": null, "least_direct_gap_slope_with_log_volume_eV": -2.96, "hydrostatic_bulk_modulus_GPa": 99.2}, "structure": {"cell": {"a": 6.901, "c": 11.207}, "sites": [["Ba", "4a", 0, 0, 0.25], ["Sr", "8h", 0.1688, 0.6688, 0], ["Al", "4b", 0, 0.5, 0.25], ["O", "16l", 0.1384, 0.6384, 0.3535], ["F", "4c", 0, 0, 0]], "relaxed_in": "r²SCAN", "starting_structure": "a calculated one from the Materials Cloud three-dimensional crystals database, as copied in the data set Massive Atomic Diversity"}, "ground_state": {"method": "r²SCAN", "program": "dft", "energy_above_hull_meV_per_atom": 0, "band_gap_eV": 5.18, "magnetic_order": "none"}, "notes_on_the_results": {"notes": ["With 2% less and more volume (steps of 0.02 in ln V), and the shape and atoms relaxed, the pressure changes by +2.07 and −1.90 GPa, which is a bulk modulus of 99.2 GPa. Each 1% of volume changes a by 0.37% and c by 0.26%.", "The r²SCAN gap changes by +59 meV when squeezed and by −93 meV when stretched. Those make no single slope, as the bottom of the conduction bands moves to another k-point when stretched. The squeezed side alone gives a dE/d ln V of −2.95 eV and the stretched side −4.66, and neither counts as a result.", "The least direct gap changes by +59 meV when squeezed and by −60 meV when stretched, so its dE/d ln V is −2.96 eV and its dE/dP is 29.9 meV per GPa."]}, "run_times": {"this_property": ["r²SCAN relaxation in a fixed cell, 5 runs (18 atoms, 144 k-points): from 5 s (1 step) to 25 s (4 steps) on 16 vCPUs, summing to 77 s.", "r²SCAN single point with band energies, 3 runs (18 atoms, 32 k-points, bands at 32 k-points): 14 to 24 s each on 4 vCPUs (Intel Xeon), summing to 61 s.", "Together these used 25 vCPU-minutes."]}}